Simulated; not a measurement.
{"formula": "VFe6Si", "space_group": "P4/mmm", "property": "relaxed structure and formation energy", "method": {"name": "r²SCAN", "program": "dft", "known_error": "On magnetic metals in our tests, it missed measured formation enthalpies by 0.08 eV per atom and volumes by 2% on average. Its competing phases and elements may have used any of our builds. Put on one zero, their energies agreed within 0.13 meV per atom in nine of ten, but about one magnetic run in fifty ended in another state."}, "notes": ["A learned potential took the relaxation's first steps, and DFT finished it. No distortion of lower symmetry was looked for, except any that an order of spins or orbitals brings, so the crystal may be unstable against one.", "The hull is built from a list of measured and predicted phases of these elements, in the same method. Most of those were relaxed by a learned potential and then loosely by DFT, which in a few left the potential's cell as it was.", "In our tests the cohesive energies of 22 transition metals missed by 0.4 eV per atom on average, and a compound carries its elements' errors in proportion.", "The states at the Fermi level are averaged over about 0.1 eV.", "A label such as Fe1 counts that element's sites, in the structure's order.", "The formation energy is relative to bcc V, ferromagnetic bcc Fe and diamond Si.", "Our list of phases has no other structure of this formula, so none was compared.", "r²SCAN puts the magnetic metals Cr, Fe and Co too low in energy beside many of their compounds, so one that has been made can seem unstable, most of all where that element is among its competing phases. In our tests, the formation energies of CoSb, Co₂P, Zr₂Co, HfCo₂, FeGe, FeSi and Cr₃Si lay about 0.1 to 0.2 eV per atom above measured ones, but those of Pt's alloys with Cr or Fe (CrPt₃, FePt, FePt₃ and Fe₃Pt) lay about as far below.", "r²SCAN can give a metal moments that are too large, or that the real one lacks, and can choose the wrong order."], "values": {"formation_energy_eV_per_atom": -0.151, "energy_above_hull_meV_per_atom": 39, "cohesive_energy_eV_per_atom": 4.82, "band_gap_eV": 0.0, "states_at_fermi_level_per_eV_per_atom": 0.72, "unenhanced_sommerfeld_coefficient_mJ_per_K2_per_mol_of_atoms": 1.69, "density_g_per_cm3": 7.43, "volume_Å3_per_atom": 11.57, "magnetic_order": "ferrimagnetic", "kind_of_order_is_decided_in_this_method": true, "net_moment_μB_per_formula_unit": 11.98, "dimensions_of_bonding": 3, "is_polar": false, "nearest_neighbours_Å": {"Fe–Fe": 2.47, "Fe–Si": 2.47, "V–Fe": 2.47}, "neighbours": {"V": "14 Fe (8 at 2.47, 4 at 2.84 and 2 at 2.88 Å)", "Fe1": "8 Fe at 2.47 Å, 4 Si at 2.84 Å and 2 V at 2.88 Å", "Fe2": "8 Fe at 2.47 Å, 4 V at 2.84 Å and 2 Si at 2.88 Å", "Fe3": "10 Fe (4 at 2.47 and 6 at 2.84 to 2.89 Å), 2 Si at 2.47 Å and 2 V at 2.47 Å", "Si": "14 Fe (8 at 2.47, 4 at 2.84 and 2 at 2.88 Å)"}, "lowest_mixture_of_other_formulas": [{"formula": "Fe8Si", "space_group": "C2/m", "share_of_atoms": 0.346, "formation_energy_eV_per_atom": -0.115, "structure_is_from": "our own calculations"}, {"formula": "Fe2VSi", "space_group": "Fm-3m", "share_of_atoms": 0.346, "formation_energy_eV_per_atom": -0.363, "structure_is_from": "the Materials Project"}, {"formula": "VFe7", "space_group": "I4/mmm", "share_of_atoms": 0.308, "formation_energy_eV_per_atom": -0.08, "structure_is_from": "our own calculations"}], "energy_above_that_mixture_meV_per_atom": 39}, "structure": {"cell": {"a": 4.012, "c": 5.752}, "sites": [["V", "1a", 0, 0, 0], ["Fe", "1b", 0, 0, 0.5], ["Fe", "1c", 0.5, 0.5, 0], ["Fe", "4i", 0, 0.5, 0.2508], ["Si", "1d", 0.5, 0.5, 0.5]], "relaxed_in": "r²SCAN", "before_relaxation": {"source": "a calculated one from the Open Quantum Materials Database", "space_group": "P4/mmm", "cell": {"a": 3.986, "c": 5.648}, "sites": [["V", "1a", 0, 0, 0], ["Fe", "1b", 0, 0, 0.5], ["Fe", "1c", 0.5, 0.5, 0], ["Fe", "4i", 0, 0.5, 0.2502], ["Si", "1d", 0.5, 0.5, 0.5]]}}, "notes_on_the_results": {"notes": ["The relaxed crystal is itself among the listed phases, one from OQMD."]}, "run_times": {"relaxation_and_ground_state": ["The learned potential PET-OMat, first guess at the structure, which DFT may not use (8 atoms): 8 s on 4 vCPUs (AMD EPYC).", "r²SCAN single point, 4 runs (8 atoms, spin-polarised): from 14 s (96 k-points) to 44 s (400 k-points, light settings) on 4 vCPUs (AMD EPYC), summing to 2.3 min.", "r²SCAN relaxation, 2 runs (8 atoms, spin-polarised, 7 steps): 12 s (490 k-points) and 16 s (392 k-points) on 16 vCPUs (AMD EPYC).", "r²SCAN single point, 37 runs: from 8 s (8 atoms, 490 k-points, light settings) to 86 s (8 atoms, 490 k-points, spin-polarised, light settings) on 4 vCPUs (AMD EPYC), summing to 16 min.", "r²SCAN single point, 7 runs (spin-polarised): from 11 s (16 atoms, 250 k-points, light settings) to 17 s (16 atoms, 245 k-points, light settings) on 16 vCPUs (AMD EPYC), summing to 97 s.", "r²SCAN single point with band energies (8 atoms, 864 k-points, bands at 205 k-points, spin-polarised): 14 s on 16 vCPUs (AMD EPYC).", "Together these used 1.9 vCPU-hours."]}}